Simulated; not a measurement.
{"formula": "CuFeO2", "space_group": "R-3m", "property": "Bader charges", "method": {"name": "r²SCAN+U (U = 2.5 eV on Fe), with Bader's analysis of the density", "program": "our DFT code", "known_error": "In our tests on over 100 crystals, our DFT code's and VASP's mean charges of an element differed by 0.01 e in the median, and by about 0.3 e at most, in perchlorates, where our DFT code's match a calculation with all the electrons."}, "notes": ["A Bader charge is not an oxidation state: in a salt it's usually smaller, and in an alloy it also counts how the atoms share the space.", "Our own script averages the atoms' charges, and gives any maximum of the density on a bond between two like atoms of a non-metal or metalloid to those atoms.", "The remaining notes are on the crystal's structure and ground state.", "r²SCAN binds monovalent Cu in oxides too weakly against divalent Cu and the metal, by about 0.1 eV for each Cu atom in our test against measurement. So it makes Cu₂O unstable against CuO and Cu, though the real one is stable.", "In our tests on oxides, the gap in r²SCAN with a U missed measured ones by 0.5 eV on average, and was about as often too wide as too narrow.", "r²SCAN+U can choose the wrong magnetic order, or give one to a crystal that really has none."], "caution": "The crystal's structure or ground state is in some doubt; see the notes after the results.", "values": {"mean_charges_e": {"Cu": 0.61, "Fe": 1.91, "O": -1.26}, "mean_basin_volumes_Å3": {"Cu": 14.7, "Fe": 7.6, "O": 11.7}}, "structure": {"cell": {"a": 3.039, "c": 17.134}, "sites": [["Cu", "3a", 0, 0, 0], ["Fe", "3b", 0, 0, 0.5], ["O", "6c", 0, 0, 0.1066]], "relaxed_in": "r²SCAN+U (U = 2.5 eV on Fe)", "starting_structure": "a measured one from the Crystallography Open Database"}, "ground_state": {"method": "r²SCAN+U", "program": "our DFT code", "energy_above_hull_meV_per_atom": 12, "magnetic_order": "antiferromagnetic"}, "notes_on_the_results": {"notes": ["The remaining notes are on the crystal's structure and ground state.", "In its magnetic order, a distortion strains the crystal by up to 0.2%, which is averaged out in the structure that is given."]}, "run_times": {"this_property": ["Our DFT code, r²SCAN+U single point with Bader charges (16 atoms, 256 k-points, spin-polarised): 14 s on 16 vCPUs (AMD EPYC)."]}}